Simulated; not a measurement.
{"property": "hyperfine couplings of a paramagnetic defect, as ESR and ENDOR would see them", "host": "wurtzite AlN", "formula": "AlN", "defect": "Ca on a site of Al next to Li on a site of Al", "symbol": "Ca_Al–Li_Al", "charge": -2, "spin_S": "1/2", "method": "Every coupling is calculated by DFT, and not measured, in the plane-wave PAW program VASP 6.6.1 (a patched build), with the tensors as in Szász, Hornos, Marsman and Gali (Phys. Rev. B 88, 075202). Each is under its method's name: the screened hybrid HSE06; DD-PBE0, an unscreened hybrid with a share of 1/ε∞ = 0.236 of exact exchange (with ε∞ from r²SCAN in our DFT code); the meta-GGA r²SCAN; or the GGA PBEsol. With less exact exchange a trapped carrier tends to spread further. The cell has 160 sites, on r²SCAN's lattice from our DFT code, with the Γ point alone, a cutoff of 435 eV and the PAW files Al_GW, Ca_sv_GW, Li_sv_GW and N. The starting structure and the spin came from an earlier search over sites, shapes and spins, in r²SCAN and HSE06 in our DFT code. HSE06 relaxed it at that spin, aiming at forces under 0.05 eV/Å. Each method was then made self-consistent at that one structure and spin, from HSE06's orbitals. To show the one k-point's error, which is probably smaller in the hybrids, PBEsol was also run on a 2×2×2 Monkhorst–Pack mesh. The contact term includes VASP's perturbative term for the core's polarisation at N, which VASP finds with a GGA's potential in every method. It leaves out the frozen core's polarisation at Al and Ca. The calculation is scalar-relativistic, with no spin–orbit coupling, and so has no g shift and no orbital term. It has no vibrations either. Nuclear spins, moments and abundances are from EasySpin's table, after Stone (IAEA INDC(NDS)-0658 and 0650).", "lab_check": "For nuclei other than transition-metal guests' own, the method passed its check against 73 measured couplings of 45 centres: HSE06's median error in a coupling's size was 7%, with 65 within 30%. DD-PBE0's was 7%, r²SCAN's 10% and PBEsol's 19%. HSE06's median error in 16 measured quadrupole couplings' sizes was 8%, and 58 of 71 centres had the point group of their source's model. Signs weren't checked, and many of the measured values were read from abstracts or from others' tables. Another 8 measured centres have no finished calculation.", "known_error": "In tests in HSE06 on a few centres, the largest coupling of the atom with the most spin changed by up to 7% in a cell twice as large (5 centres, in SiC, AlN, Si₃N₄ and HfO₂), by up to 3% with a higher cutoff and finer grids (9 centres), and by under 1% when relaxed further (10). In the first two of those tests, weaker couplings changed by up to 11% and 6%. All of those were at the Γ point. For five more centres in smaller cells of InGaZnO₄, In₂O₃ and ZnO, three of them at a mean-value point, the higher cutoff and finer grids changed none by over 4%. In narrower gaps the spin reaches further, and the errors are larger: for Se⁺ in Si, in PBEsol, 512 sites on a mesh changed the nearest Si's coupling by about 20%, and a weaker one by over a factor of two. Each PAW file was tested on a few small radicals or free ions, against all-electron X2C in PySCF in the same functional, with the coupling's operator by our own code. Each isotope below has VASP's error in a for the worst test with s-like spin, and for the worst with pure p or d spin, whose a comes from polarisation alone, where there was such a test. Those errors are percentages of the all-electron HSE06 value, and a positive one lies on the side away from zero. With p or d spin, much of r²SCAN's and PBEsol's difference from HSE06 in a is this error in the core's treatment, so b and the atoms' spins compare the functionals more fairly. The field gradients weren't tested in that way. Quadrupole couplings of B, Zn, Ga, Ge and In may be somewhat off. Searching 61 defects again, with three times the random moves, found a lower state at 7 of their 183 stable charges (4%).", "definitions": "Couplings are for H = S·A·I, with the state's whole spin S, and include the sign of the isotope's magnetic moment. The isotropic part a is the contact term. The axial part b is half of the dipolar principal value of largest size, so an axial tensor has a + 2b along its axis and a − b across it. At g = 2, 28.0 MHz splits a line by 1 mT. Vzz is the electric field gradient's principal value of largest size, and η is |Vxx − Vyy|/|Vzz|. In the methods other than HSE06, b and Vzz are from the principal values whose axes lie nearest to HSE06's. An atom's spin is the net spin, in electrons, of all the space that is nearer to it than to any other atom, so a vacancy's is shared among its neighbours. The parts by angular momentum are those within its PAW sphere, which misses much of a diffuse orbital and can take in some of a neighbour's. Places are in Å from the defect's middle. They and the axes are in the Cartesian frame of the primitive cell below. A small v is a vacancy.", "notes": ["The quadrupole coupling of Al may be somewhat too small, through its PAW file.", "The quadrupole coupling of Li may be somewhat too large. "], "structure_in_HSE06": {"in_words": "One Li lies on a 4-fold site of Al, with 4 N at 1.98 to 2.07 Å. One Ca lies on a 4-fold site of Al, with 5 N at 2.16 to 2.78 Å. Those two atoms are 2.94 Å apart.", "atoms_as_element_x_y_z_spin": ["Li -0.75 -0.44 -1.19 0.00", "Ca 0.75 0.44 1.19 0.04", "N -2.39 0.55 -1.68 0.02", "N -0.72 -2.36 -1.68 0.02", "N 0.97 0.56 -1.58 0.00", "N -1.09 -0.64 0.84 0.79", "N 2.64 -0.57 0.75 0.01", "N 0.84 2.58 0.75 0.01", "N 0.82 0.47 3.50 0.00"]}, "spin_on_all_atoms_by_element": {"HSE06": {"Al": 0.0, "Ca": 0.04, "Li": 0.0, "N": 0.95}, "DD-PBE0": {"Al": 0.0, "Ca": 0.04, "Li": 0.0, "N": 0.95}, "r²SCAN": {"Al": 0.0, "Ca": 0.04, "Li": 0.0, "N": 0.96}, "PBEsol": {"Al": 0.02, "Ca": 0.04, "Li": 0.01, "N": 0.94}, "PBEsol on the mesh": {"Al": 0.02, "Ca": 0.04, "Li": 0.01, "N": 0.94}}, "isotopes": {"⁴³Ca": {"I": "7/2", "γ/2π_MHz/T": -2.869, "Q_barn": -0.0408, "natural_abundance_percent": 0.135, "tests_on_radicals": {"with s-like spin": {"all_electron_a_in_HSE06_MHz": -299, "VASP's_error_percent": {"HSE06": 2, "r²SCAN": 3, "PBEsol": 3}}, "VASP's_error_in_b_in_HSE06_percent": -3}}, "⁷Li": {"I": "3/2", "γ/2π_MHz/T": 16.548, "Q_barn": -0.04, "natural_abundance_percent": 92.41, "tests_on_radicals": {"with s-like spin": {"all_electron_a_in_HSE06_MHz": 385, "VASP's_error_percent": {"HSE06": -5, "r²SCAN": -7, "PBEsol": -4}}}}, "¹⁴N": {"I": "1", "γ/2π_MHz/T": 3.078, "Q_barn": 0.02044, "natural_abundance_percent": 99.632, "tests_on_radicals": {"with s-like spin": {"all_electron_a_in_HSE06_MHz": 127, "VASP's_error_percent": {"HSE06": 2, "r²SCAN": 13, "PBEsol": 5}}, "with pure p spin": {"all_electron_a_in_HSE06_MHz": 26.2, "VASP's_error_percent": {"HSE06": 6, "r²SCAN": 67, "PBEsol": 22}}, "VASP's_error_in_b_in_HSE06_percent": 3}}, "²⁷Al": {"I": "5/2", "γ/2π_MHz/T": 11.103, "Q_barn": 0.1466, "natural_abundance_percent": 100.0, "tests_on_radicals": {"with s-like spin": {"all_electron_a_in_HSE06_MHz": 640, "VASP's_error_percent": {"HSE06": -1, "r²SCAN": -5, "PBEsol": 0}}, "with pure p spin": {"all_electron_a_in_HSE06_MHz": -118, "VASP's_error_percent": {"HSE06": 4, "r²SCAN": 11, "PBEsol": -4}}, "VASP's_error_in_b_in_HSE06_percent": 0}}}, "about_the_shells": "No symmetry was imposed on the runs. The approximate point group has those of the crystal's operations that keep the nearby atoms within 0.07 Å (0.2 Å in a flexible network, if its bonds match), and the main spins and their couplings within 15%, in HSE06 or on a mesh if one was run. Spins and tensors are averaged over it, since the supercell and its k-point often have less symmetry than the defect. Where they split like nuclei by more than that, the group found is too low. A shell is the nuclei of one element that lie about as far from the defect's middle and whose principal values match within about 5% of the largest, by symmetry or by chance. Its values are their mean, and its place, neighbours and axis are those of one of them. Only the defect's own atoms, those with the most spin and the most strongly coupled are given, and none that lies nearly as close to the defect's image in the next cell. The values are for one frozen structure, whose spin can be gathered on fewer atoms than ESR finds. A real centre that hops or tunnels between like distortions shows their average, and one on another of the host's sites may differ.", "approximate_point_group": "Cs", "shells": [{"nucleus": "⁴³Ca", "count": 1, "role": "the defect's own", "place_Å": "0.75 0.44 1.19", "from_the_nearest_atom_with_the_most_spin_Å": 2.16, "neighbours": "5 N at 2.16 to 2.78 Å", "spin_on_each_atom": {"HSE06": 0.043, "DD-PBE0": 0.043, "r²SCAN": 0.042, "PBEsol": 0.04, "PBEsol on the mesh": 0.039}, "spin_in_its_sphere_in_HSE06": {"s": 0.007, "p": 0.012, "d": 0.028}, "isotropic_a_MHz": {"HSE06": -22.2, "DD-PBE0": -21.8, "r²SCAN": -17.8, "PBEsol": -5.45, "PBEsol on the mesh": -7.55}, "axial_b_MHz": {"HSE06": -7.28, "DD-PBE0": -7.28, "r²SCAN": -7.29, "PBEsol": -7.09, "PBEsol on the mesh": -6.92}, "principal_values_in_HSE06_MHz": [-36.8, -15.0, -14.9], "axis_of_b_in_HSE06": "0.87 0.50 -0.02", "quadrupole_coupling_eQVzz/h_MHz": {"HSE06": 2.01, "DD-PBE0": 2.02, "r²SCAN": 1.88, "PBEsol": 1.88, "PBEsol on the mesh": 1.87}, "η_in_HSE06": 0.46}, {"nucleus": "⁷Li", "count": 1, "role": "the defect's own", "place_Å": "-0.75 -0.44 -1.19", "from_the_nearest_atom_with_the_most_spin_Å": 2.07, "neighbours": "4 N at 1.98 to 2.07 Å", "spin_on_each_atom": {"HSE06": 0.003, "DD-PBE0": 0.003, "r²SCAN": 0.002, "PBEsol": 0.005, "PBEsol on the mesh": 0.005}, "isotropic_a_MHz": {"HSE06": -3.5, "DD-PBE0": -3.51, "PBEsol": -2.96, "PBEsol on the mesh": -3.05}, "axial_b_MHz": {"HSE06": 2.6, "DD-PBE0": 2.6, "r²SCAN": 2.36, "PBEsol": 1.82, "PBEsol on the mesh": 1.87}, "principal_values_in_HSE06_MHz": [-6.13, -6.08, 1.71], "axis_of_b_in_HSE06": "-0.26 -0.15 0.95", "quadrupole_coupling_eQVzz/h_MHz": {"HSE06": -0.2, "DD-PBE0": -0.2, "r²SCAN": -0.19, "PBEsol": -0.16, "PBEsol on the mesh": -0.17}, "η_in_HSE06": 0.34}, {"nucleus": "¹⁴N", "count": 1, "role": "the one with the most spin in HSE06", "place_Å": "-1.09 -0.64 0.84", "neighbours": "2 Al at 1.83 Å, 1 Li at 2.07 Å and 1 Ca at 2.16 Å", "spin_on_each_atom": {"HSE06": 0.787, "DD-PBE0": 0.784, "r²SCAN": 0.743, "PBEsol": 0.616, "PBEsol on the mesh": 0.623}, "spin_in_its_sphere_in_HSE06": {"s": 0.018, "p": 0.513}, "isotropic_a_MHz": {"HSE06": 23.4, "DD-PBE0": 22.9, "r²SCAN": 44.4, "PBEsol": 17.8, "PBEsol on the mesh": 18.0}, "core's_part_of_a_in_HSE06_MHz": -35.8, "axial_b_MHz": {"HSE06": 36.4, "DD-PBE0": 36.3, "r²SCAN": 35.1, "PBEsol": 28.3, "PBEsol on the mesh": 28.5}, "principal_values_in_HSE06_MHz": [96.1, -13.4, -12.7], "axis_of_b_in_HSE06": "0.70 0.40 0.59", "quadrupole_coupling_eQVzz/h_MHz": {"HSE06": 5.92, "DD-PBE0": 5.91, "r²SCAN": 5.56, "PBEsol": 4.51, "PBEsol on the mesh": 4.58}, "η_in_HSE06": 0.26}, {"nucleus": "²⁷Al", "count": 2, "place_Å": "-0.77 -2.34 1.45", "from_the_nearest_atom_with_the_most_spin_Å": 1.83, "neighbours": "4 N at 1.83 to 1.90 Å", "spin_on_each_atom": {"HSE06": 0.0, "DD-PBE0": 0.0, "r²SCAN": -0.002, "PBEsol": 0.001, "PBEsol on the mesh": 0.001}, "spin_in_its_sphere_in_HSE06": {"s": -0.003, "p": -0.006, "d": 0.005}, "isotropic_a_MHz": {"HSE06": -30.5, "DD-PBE0": -30.3, "r²SCAN": -30.5, "PBEsol": -22.9, "PBEsol on the mesh": -23.0}, "axial_b_MHz": {"HSE06": 0.85, "DD-PBE0": 0.85, "r²SCAN": 0.61, "PBEsol": 0.74, "PBEsol on the mesh": 0.74}, "principal_values_in_HSE06_MHz": [-31.5, -31.3, -28.8], "axis_of_b_in_HSE06": "-0.32 0.86 -0.39", "quadrupole_coupling_eQVzz/h_MHz": {"HSE06": -4.36, "DD-PBE0": -4.36, "r²SCAN": -4.24, "PBEsol": -4.37, "PBEsol on the mesh": -4.36}, "η_in_HSE06": 0.86}, {"nucleus": "¹⁴N", "count": 2, "place_Å": "-2.32 -3.17 0.85", "from_the_nearest_atom_with_the_most_spin_Å": 2.81, "neighbours": "4 Al at 1.86 to 1.92 Å", "spin_on_each_atom": {"HSE06": 0.03, "DD-PBE0": 0.031, "r²SCAN": 0.033, "PBEsol": 0.035, "PBEsol on the mesh": 0.034}, "spin_in_its_sphere_in_HSE06": {"s": 0.002, "p": 0.023}, "isotropic_a_MHz": {"HSE06": 3.15, "DD-PBE0": 3.05, "r²SCAN": 3.52, "PBEsol": 1.75, "PBEsol on the mesh": 1.88}, "core's_part_of_a_in_HSE06_MHz": -1.67, "axial_b_MHz": {"HSE06": 1.88, "DD-PBE0": 1.89, "r²SCAN": 2.03, "PBEsol": 2.02, "PBEsol on the mesh": 1.91}, "principal_values_in_HSE06_MHz": [6.92, 1.27, 1.26], "axis_of_b_in_HSE06": "0.42 0.91 -0.03", "quadrupole_coupling_eQVzz/h_MHz": {"HSE06": -0.31, "DD-PBE0": -0.31, "r²SCAN": -0.32, "PBEsol": -0.31, "PBEsol on the mesh": -0.34}, "η_in_HSE06": 0.6}, {"nucleus": "¹⁴N", "count": 2, "place_Å": "-0.72 -2.36 -1.68", "from_the_nearest_atom_with_the_most_spin_Å": 3.07, "neighbours": "3 Al at 1.82 to 1.83 Å and 1 Li at 1.98 Å", "spin_on_each_atom": {"HSE06": 0.024, "DD-PBE0": 0.025, "r²SCAN": 0.034, "PBEsol": 0.057, "PBEsol on the mesh": 0.058}, "spin_in_its_sphere_in_HSE06": {"s": 0.001, "p": 0.018}, "isotropic_a_MHz": {"HSE06": 2.44, "DD-PBE0": 2.42, "r²SCAN": 3.44, "PBEsol": 2.89, "PBEsol on the mesh": 2.97}, "core's_part_of_a_in_HSE06_MHz": -1.23, "axial_b_MHz": {"HSE06": 1.41, "DD-PBE0": 1.43, "r²SCAN": 1.89, "PBEsol": 2.84, "PBEsol on the mesh": 2.88}, "principal_values_in_HSE06_MHz": [5.25, 1.04, 1.02], "axis_of_b_in_HSE06": "-0.15 0.70 0.70", "quadrupole_coupling_eQVzz/h_MHz": {"HSE06": -0.6, "DD-PBE0": -0.6, "r²SCAN": -0.52, "PBEsol": -0.31, "PBEsol on the mesh": -0.31}, "η_in_HSE06": 0.41}, {"nucleus": "²⁷Al", "count": 2, "place_Å": "-2.30 -4.93 1.44", "from_the_nearest_atom_with_the_most_spin_Å": 4.5, "neighbours": "4 N at 1.86 to 1.90 Å", "spin_on_each_atom": {"HSE06": 0.003, "DD-PBE0": 0.003, "r²SCAN": 0.003, "PBEsol": 0.003, "PBEsol on the mesh": 0.003}, "spin_in_its_sphere_in_HSE06": {"p": 0.002, "d": 0.001}, "isotropic_a_MHz": {"HSE06": 3.05, "DD-PBE0": 3.16, "r²SCAN": 3.3, "PBEsol": 1.69, "PBEsol on the mesh": 3.63}, "axial_b_MHz": {"HSE06": 1.06, "DD-PBE0": 1.07, "r²SCAN": 1.13, "PBEsol": 1.16, "PBEsol on the mesh": 1.09}, "principal_values_in_HSE06_MHz": [5.17, 2.01, 1.98], "axis_of_b_in_HSE06": "0.00 0.95 -0.32", "quadrupole_coupling_eQVzz/h_MHz": {"HSE06": 2.99, "DD-PBE0": 2.99, "r²SCAN": 2.93, "PBEsol": 2.93, "PBEsol on the mesh": 2.94}, "η_in_HSE06": 0.23}, {"nucleus": "²⁷Al", "count": 1, "place_Å": "-3.83 -2.21 1.43", "from_the_nearest_atom_with_the_most_spin_Å": 3.21, "neighbours": "4 N at 1.88 to 1.91 Å", "spin_on_each_atom": {"HSE06": -0.001, "DD-PBE0": -0.001, "r²SCAN": -0.001, "PBEsol": -0.001, "PBEsol on the mesh": -0.001}, "isotropic_a_MHz": {"HSE06": 1.02, "DD-PBE0": 1.07, "r²SCAN": 1.07, "PBEsol": 1.24, "PBEsol on the mesh": 0.73}, "axial_b_MHz": {"HSE06": 0.63, "DD-PBE0": 0.63, "r²SCAN": 0.63, "PBEsol": 0.56, "PBEsol on the mesh": 0.58}, "principal_values_in_HSE06_MHz": [2.28, 0.42, 0.36], "axis_of_b_in_HSE06": "0.82 0.47 -0.31", "quadrupole_coupling_eQVzz/h_MHz": {"HSE06": 2.49, "DD-PBE0": 2.5, "r²SCAN": 2.44, "PBEsol": 2.4, "PBEsol on the mesh": 2.39}, "η_in_HSE06": 0.8}], "agreement_between_methods": {"about": "Each is against HSE06. The overlap is 1 − Σ|s − s′|/Σ(|s| + |s′|) over all atoms, and is 1 where their spins are the same. The counts and the mean are over the shells above that have a principal value of 5 MHz or more in HSE06, and the mean is of the changes' sizes, in the principal value whose axis lies nearest to that of HSE06's largest. DD-PBE0 has nearly HSE06's share of exact exchange in this host, so their agreement is little test.", "DD-PBE0": {"overlap_of_the_atoms'_spins": 1.0, "shells_with_the_same_sign_of_a": "7 of 7", "same_strongest_shell": true, "mean_change_in_the_largest_principal_value_percent": 1}, "r²SCAN": {"overlap_of_the_atoms'_spins": 0.95, "shells_with_the_same_sign_of_a": "6 of 6", "same_strongest_shell": true, "mean_change_in_the_largest_principal_value_percent": 14}, "PBEsol": {"overlap_of_the_atoms'_spins": 0.83, "shells_with_the_same_sign_of_a": "7 of 7", "same_strongest_shell": true, "mean_change_in_the_largest_principal_value_percent": 32}}, "host_crystal": {"space_group": "P6_3mc", "primitive_cell_Å": ["3.1071 0.0000 0.0000", "-1.5536 2.6908 0.0000", "0.0000 0.0000 4.9789"], "supercell_matrix": [[-4, 0, 0], [1, -2, 2], [2, 5, 0]], "nearest_image_Å": 12.4}, "run_times": ["a rough start in PBEsol or PBEsol+U, an HSE06 relaxation, and the couplings in HSE06 and then in the three other methods, and in PBEsol on a mesh, in VASP (160 atoms): 2,904 s on 16 vCPUs (AMD EPYC)."]}